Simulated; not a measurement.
{"material": "amorphous SiO₂/largely crystalline HfO₂ with an oxide layer of 50% La and 50% W, at 10.9×10¹⁴ cations/cm²", "family": "thinner and thicker dipole layers between amorphous silica and largely crystalline hafnia", "design": {"dopant": "W", "codopant": "La", "share": 50, "cations": 12}, "added_cations_1e14_per_cm2": {"La": 5.44, "W": 5.44}, "method": "Learned potentials made this structure. NEP89 quenched the two films, and PET-MAD relaxed them, and then, with every mass set to 25 u, melted the middle of the stack at 5000 K, held it at 3200 K for 4.5 ps, cooled it to 1400 K in 9 ps and then to 100 K, and relaxed it. r²SCAN at 500 eV (PAW, Γ point, dipole correction) then relaxed it for up to 12 steps, towards 0.12 eV/Å. Atoms tagged 0 stayed where the potentials put them, and those tagged 2 moved as one body. The undoped stacks' and crystalline oxides' values were calculated beforehand in the DFT code, with the same PAW files. A threshold shift is the vacuum step of a blank, which is the same stack with a layer of HfO₂, less this stack's. The blank's layer has as many cations as this one. What HSE06 adds to the blank is taken from a blank with eight. No cell was tested for whether bonds still join the silica to the hafnia.", "check_against_measurements": "At this dose the method failed its check. With La, Al and Y, mean shifts from the blank were 0.37 V off, where predicting no shift gives 0.29, though the three came out in the measured order. From the stack with no layer, which wasn't the check's zero, they were 0.20 V off. The measured values were interpolated or scaled from other doses, and the other elements and quantities are unchecked at this one. Measured with La alone, in other stacks: −55 mV for each 10¹⁴/cm² (Suarez-Segovia et al., IEEE Electron Device Letters), and −0.35 V from a cap of unknown dose (Sato et al., VLSI Symposium 2008). No measured shift was compared for W.", "limits": "There is no silicon channel, gate metal or fixed charge, and the layer was put at the interface by hand. The potentials have no explicit long-range electrostatics. PET-MAD's energies favour large dipoles more than r²SCAN's do, so it probably exaggerates differences between layers. The slab's free faces can set its gap. The melt's height is fixed by an assumed volume for each oxide, which the added thickness mostly repeats.", "note": "This is one small glass. Its step scatters from glass to glass by 0.6 to 1.2 V, depending on the layer, so only the mean of many is a prediction. A state's shares are as the DFT code divides it among the atoms, and another division would give other shares.", "zero_of_the_shifts": "The blank only adds HfO₂ to HfO₂, which should shift nothing, yet its vacuum step lies 0.41 ± 0.05 V from that of the stack with no layer, for an unknown cause. So the zero of these shifts is unsure by about that much, and those from the blank were mostly more negative than the measured ones.", "threshold_shift_of_all_cells_V": {"mean": -0.725, "standard_error": 0.071, "cells": 125, "mean_from_the_stack_with_no_layer": -0.318}, "r2SCAN": {"vacuum_step_hafnia_less_silica_eV": -1.064, "slab_gap_eV": 2.941, "highest_filled_state_shares": {"O": 0.96, "Si": 0.0, "Hf": 0.04, "W": 0.0, "La": 0.0}, "lowest_empty_state_shares": {"O": 0.39, "Si": 0.01, "Hf": 0.07, "W": 0.51, "La": 0.02}, "threshold_shift_V": -1.483, "largest_force_left_eV_per_angstrom": 0.094, "dopants": {"La": {"effective_coordination_number": 6.19, "oxygen_bond_angstrom": 2.486, "share_of_its_oxygens_on_Si": 0.22, "share_of_its_oxygens_on_Hf": 0.47}, "W": {"effective_coordination_number": 4.54, "oxygen_bond_angstrom": 1.833, "share_of_its_oxygens_on_Si": 0.07, "share_of_its_oxygens_on_Hf": 0.46}}, "Si_O_Si_bridges": 43, "oxygens_on_one_Si": 10, "O_O_bonds": 0}, "structure_from_the_learned_potentials": {"cell_angstrom": [10.5, 10.5, 32.0], "elements": "O O Si O O O O Si Si O O Si O O O Si O O Si Si Si O O Si O O O Si O O Si Si O O O O O Si Si O O O Si Si O O Si O O Si O O O O O O O O O Si O Si Si O O O O Si Si O O Si Hf O O O Hf Hf O O O Hf O Hf O Hf Hf O O Hf Hf O O O O Hf O O O O Hf Hf O Hf Hf O O O O O O O O O Hf Hf Hf Hf O O O O O Hf O O Hf O O O O Hf O O O Hf Hf O O O Hf O O O W O W La La La O O La La W W O La O O O O O O O O O O O O O O W O O O O O O O O W O", "tags": "100010111010110001101101111100110011101101010001000101011110010100001000112212121111212222222122211212122112112211121222122111111112122211221221111111111111111111111111111111111111111", "positions_angstrom": [[9.314, 4.776, 16.426], [0.514, 7.755, 8.111], [7.578, 5.099, 6.15], [5.448, 2.96, 7.504], [9.884, 10.434, 11.278], [6.96, 9.418, 5.932], [8.894, 7.778, 11.759], [8.691, 3.585, 11.29], [2.659, 0.508, 9.6], [1.35, 4.02, 5.565], [7.808, 4.693, 18.544], [0.034, 3.964, 6.55], [1.268, 1.273, 9.84], [4.589, 9.188, 12.908], [3.249, 5.728, 5.795], [6.077, 6.374, 8.403], [7.47, 6.648, 5.576], [9.781, 6.282, 9.748], [10.194, 1.112, 10.171], [3.808, 7.034, 6.56], [3.424, 5.153, 13.562], [9.817, 2.614, 10.674], [5.039, 7.69, 5.731], [6.358, 2.319, 12.135], [0.798, 6.836, 11.837], [6.198, 1.318, 10.839], [4.247, 4.109, 16.558], [6.016, 4.44, 10.42], [6.71, 7.757, 7.836], [0.316, 5.029, 7.741], [6.396, 10.48, 9.865], [4.067, 9.196, 11.372], [4.504, 6.445, 7.934], [2.979, 3.756, 7.636], [7.957, 2.63, 12.426], [3.086, 10.488, 11.091], [7.538, 3.878, 10.16], [4.164, 3.02, 8.461], [9.782, 6.474, 11.355], [7.674, 9.654, 10.381], [4.05, 3.232, 5.313], [1.924, 6.052, 9.621], [5.555, 2.891, 5.897], [8.621, 9.414, 11.669], [9.461, 0.794, 8.744], [3.743, 1.508, 8.869], [9.966, 0.881, 7.214], [5.167, 9.442, 10.174], [0.534, 10.145, 6.901], [2.902, 4.169, 6.045], [2.411, 9.718, 8.641], [6.096, 6.028, 10.007], [6.595, 4.036, 5.385], [5.733, 3.826, 11.905], [0.008, 2.388, 6.937], [5.765, 1.737, 13.509], [4.777, 5.987, 13.732], [2.892, 5.336, 12.029], [3.223, 7.822, 11.111], [0.559, 6.25, 8.752], [9.084, 4.483, 5.984], [4.388, 8.19, 17.295], [1.488, 8.949, 7.555], [4.688, 3.901, 9.68], [8.576, 0.774, 6.404], [6.12, 1.372, 5.722], [6.996, 5.216, 7.685], [7.029, 0.372, 6.658], [2.253, 6.528, 11.15], [2.605, 8.134, 6.669], [6.599, 0.377, 8.283], [6.583, 7.89, 6.212], [1.491, 2.158, 20.824], [2.598, 8.991, 23.063], [6.552, 5.515, 26.679], [1.633, 0.267, 24.873], [3.741, 3.795, 22.597], [2.744, 9.014, 25.155], [10.018, 6.844, 14.617], [9.41, 3.765, 24.675], [2.294, 7.067, 20.523], [4.837, 2.665, 15.176], [2.734, 0.369, 20.679], [9.546, 3.908, 22.474], [4.11, 2.017, 26.644], [1.76, 7.194, 22.461], [0.158, 0.263, 26.26], [4.163, 0.267, 24.679], [9.359, 2.016, 26.635], [2.747, 2.016, 25.164], [7.994, 5.514, 25.151], [9.357, 5.519, 26.631], [6.554, 9.01, 26.68], [7.699, 0.246, 17.438], [1.301, 2.015, 26.687], [5.409, 0.261, 26.264], [4.161, 3.764, 24.68], [0.291, 1.866, 22.539], [0.089, 0.517, 20.308], [6.88, 3.762, 24.872], [3.558, 5.746, 19.712], [5.407, 7.262, 26.258], [2.392, 4.795, 18.37], [5.408, 3.763, 26.265], [7.996, 2.014, 25.157], [8.233, 2.332, 23.007], [7.862, 4.116, 21.067], [1.63, 3.765, 24.874], [0.241, 5.873, 22.58], [0.919, 0.202, 17.085], [9.408, 7.263, 24.668], [6.88, 0.263, 24.87], [2.951, 5.634, 23.026], [0.018, 3.592, 20.672], [8.687, 0.63, 19.321], [0.155, 3.764, 26.263], [6.702, 9.248, 21.484], [2.744, 5.516, 25.158], [1.3, 5.517, 26.681], [9.412, 0.268, 24.672], [1.657, 2.207, 18.711], [4.158, 7.262, 24.674], [6.553, 2.011, 26.684], [3.808, 10.443, 22.323], [8.167, 9.007, 23.016], [2.964, 1.964, 22.856], [9.858, 0.08, 22.498], [5.862, 8.792, 17.625], [8.273, 5.437, 23.106], [8.276, 0.394, 21.35], [9.526, 2.216, 18.172], [0.155, 7.264, 26.255], [4.792, 8.887, 21.509], [1.627, 7.265, 24.863], [4.11, 9.012, 26.63], [7.994, 9.013, 25.15], [6.862, 2.234, 21.54], [5.489, 3.526, 21.98], [6.878, 7.264, 24.862], [1.302, 9.011, 26.68], [9.062, 7.138, 22.393], [9.359, 9.015, 26.625], [4.108, 5.517, 26.635], [2.807, 3.939, 20.827], [7.808, 8.726, 17.772], [7.927, 9.751, 13.087], [0.252, 1.837, 16.9], [10.38, 4.89, 18.591], [1.464, 9.405, 19.123], [6.342, 7.392, 14.175], [1.572, 8.66, 14.941], [1.214, 3.346, 16.547], [5.411, 0.614, 18.253], [3.469, 9.992, 14.879], [7.639, 4.793, 15.809], [3.062, 3.186, 17.603], [9.45, 9.234, 18.558], [7.668, 0.614, 14.941], [2.246, 5.798, 14.583], [7.063, 1.853, 19.581], [3.605, 3.588, 13.925], [3.272, 1.79, 16.305], [7.998, 8.57, 16.002], [3.987, 6.949, 18.208], [5.575, 5.592, 20.093], [7.296, 7.297, 21.259], [7.085, 9.653, 19.563], [7.679, 7.147, 18.579], [0.846, 6.901, 17.135], [0.11, 8.634, 22.093], [4.246, 2.645, 18.802], [6.785, 3.139, 15.79], [7.44, 5.608, 20.009], [9.272, 6.161, 20.386], [3.426, 9.481, 17.661], [4.412, 8.072, 15.672], [7.692, 5.285, 14.134], [9.265, 4.998, 11.871], [6.608, 6.116, 16.334], [9.761, 1.663, 15.438], [5.726, 0.646, 22.048], [1.053, 7.003, 15.348], [5.437, 0.699, 15.812]]}, "structure_after_r2SCAN": {"cell_angstrom": [10.5, 10.5, 32.0], "elements": "O O Si O O O O Si Si O O Si O O O Si O O Si Si Si O O Si O O O Si O O Si Si O O O O O Si Si O O O Si Si O O Si O O Si O O O O O O O O O Si O Si Si O O O O Si Si O O Si Hf O O O Hf Hf O O O Hf O Hf O Hf Hf O O Hf Hf O O O O Hf O O O O Hf Hf O Hf Hf O O O O O O O O O Hf Hf Hf Hf O O O O O Hf O O Hf O O O O Hf O O O Hf Hf O O O Hf O O O W O W La La La O O La La W W O La O O O O O O O O O O O O O O W O O O O O O O O W O", "tags": "100010111010110001101101111100110011101101010001000101011110010100001000112212121111212222222122211212122112112211121222122111111112122211221221111111111111111111111111111111111111111", "positions_angstrom": [[9.489, 4.994, 16.164], [0.514, 7.755, 8.111], [7.578, 5.099, 6.15], [5.448, 2.96, 7.504], [9.922, 10.445, 11.254], [6.96, 9.418, 5.932], [8.961, 7.792, 11.74], [8.748, 3.612, 11.265], [2.664, 0.513, 9.586], [1.35, 4.02, 5.565], [7.985, 4.979, 18.3], [0.034, 3.964, 6.55], [1.281, 1.29, 9.81], [4.655, 9.255, 12.844], [3.249, 5.728, 5.795], [6.077, 6.374, 8.403], [7.47, 6.648, 5.576], [9.8, 6.274, 9.756], [10.216, 1.126, 10.15], [3.808, 7.034, 6.56], [3.567, 5.231, 13.404], [9.848, 2.627, 10.638], [5.039, 7.69, 5.731], [6.415, 2.317, 12.053], [0.88, 6.849, 11.779], [6.285, 1.32, 10.771], [4.464, 4.38, 16.309], [6.054, 4.454, 10.393], [6.71, 7.757, 7.836], [0.316, 5.029, 7.741], [6.44, 10.458, 9.843], [4.094, 9.233, 11.335], [4.504, 6.445, 7.934], [2.979, 3.756, 7.636], [8.007, 2.644, 12.395], [3.107, 10.518, 11.072], [7.592, 3.922, 10.143], [4.164, 3.02, 8.461], [9.85, 6.481, 11.361], [7.718, 9.61, 10.325], [4.05, 3.232, 5.313], [1.961, 6.076, 9.548], [5.555, 2.891, 5.897], [8.667, 9.417, 11.618], [9.461, 0.794, 8.744], [3.743, 1.508, 8.869], [9.966, 0.881, 7.214], [5.197, 9.451, 10.141], [0.534, 10.145, 6.901], [2.902, 4.169, 6.045], [2.411, 9.718, 8.641], [6.109, 6.045, 10.004], [6.595, 4.036, 5.385], [5.793, 3.823, 11.866], [0.008, 2.388, 6.937], [5.805, 1.726, 13.404], [4.921, 6.062, 13.554], [3.021, 5.362, 11.871], [3.256, 7.871, 11.043], [0.559, 6.25, 8.752], [9.084, 4.483, 5.984], [4.69, 8.436, 17.112], [1.488, 8.949, 7.555], [4.724, 3.907, 9.662], [8.576, 0.774, 6.404], [6.12, 1.372, 5.722], [6.996, 5.216, 7.685], [7.029, 0.372, 6.658], [2.322, 6.557, 11.061], [2.605, 8.134, 6.669], [6.599, 0.377, 8.283], [6.583, 7.89, 6.212], [1.827, 2.482, 20.584], [2.948, 9.339, 22.786], [6.927, 5.86, 26.397], [2.008, 0.612, 24.591], [4.097, 4.124, 22.339], [3.119, 9.359, 24.873], [10.175, 7.02, 14.361], [9.785, 4.11, 24.393], [2.614, 7.432, 20.263], [5.026, 2.861, 15.012], [3.08, 0.705, 20.395], [9.884, 4.262, 22.202], [4.485, 2.362, 26.362], [2.103, 7.536, 22.207], [0.532, 0.608, 25.979], [4.538, 0.612, 24.397], [9.733, 2.361, 26.353], [3.122, 2.361, 24.882], [8.369, 5.859, 24.87], [9.732, 5.864, 26.349], [6.928, 9.355, 26.398], [7.968, 0.523, 17.194], [1.676, 2.36, 26.406], [5.784, 0.606, 25.982], [4.535, 4.109, 24.398], [0.668, 2.168, 22.284], [0.397, 0.83, 20.066], [7.254, 4.107, 24.591], [3.844, 6.051, 19.52], [5.782, 7.606, 25.976], [2.651, 5.106, 18.181], [5.783, 4.108, 25.983], [8.371, 2.358, 24.875], [8.605, 2.646, 22.737], [8.195, 4.409, 20.816], [2.005, 4.11, 24.592], [0.585, 6.208, 22.301], [1.277, 0.487, 16.803], [9.782, 7.608, 24.386], [7.255, 0.608, 24.588], [3.314, 5.984, 22.732], [0.349, 3.905, 20.42], [8.99, 0.936, 19.053], [0.53, 4.109, 25.981], [7.032, 9.569, 21.235], [3.119, 5.861, 24.876], [1.675, 5.862, 26.4], [9.787, 0.613, 24.391], [1.931, 2.499, 18.472], [4.533, 7.607, 24.392], [6.928, 2.356, 26.402], [4.152, 10.787, 22.043], [8.528, 9.347, 22.742], [3.327, 2.296, 22.592], [10.191, 0.415, 22.212], [6.142, 9.059, 17.463], [8.616, 5.786, 22.82], [8.595, 0.725, 21.081], [9.836, 2.474, 17.876], [0.53, 7.609, 25.973], [5.118, 9.226, 21.206], [2.002, 7.61, 24.581], [4.485, 9.357, 26.348], [8.369, 9.358, 24.868], [7.223, 2.549, 21.277], [5.828, 3.814, 21.722], [7.253, 7.609, 24.58], [1.677, 9.356, 26.398], [9.408, 7.477, 22.104], [9.734, 9.36, 26.343], [4.483, 5.862, 26.353], [3.12, 4.248, 20.595], [8.097, 9.008, 17.541], [7.936, 9.787, 13.003], [0.559, 2.106, 16.596], [10.626, 5.12, 18.299], [1.753, 9.706, 18.933], [6.417, 7.61, 13.966], [1.767, 8.803, 14.709], [1.45, 3.673, 16.318], [5.663, 0.887, 18.109], [3.581, 10.248, 14.832], [7.807, 5.045, 15.58], [3.311, 3.502, 17.426], [9.758, 9.544, 18.278], [7.863, 0.827, 14.776], [2.389, 5.919, 14.384], [7.377, 2.158, 19.317], [3.711, 3.666, 13.772], [3.473, 2.051, 16.165], [8.227, 8.822, 15.774], [4.306, 7.168, 17.98], [5.874, 5.921, 19.915], [7.634, 7.633, 20.997], [7.416, 9.95, 19.323], [8.008, 7.427, 18.342], [1.002, 7.058, 16.885], [0.46, 8.963, 21.792], [4.541, 2.989, 18.596], [6.981, 3.374, 15.517], [7.73, 5.907, 19.773], [9.571, 6.438, 20.122], [3.696, 9.706, 17.467], [4.657, 8.33, 15.498], [7.828, 5.554, 13.911], [9.371, 4.99, 11.866], [6.787, 6.364, 16.137], [10.047, 1.872, 15.162], [6.062, 0.97, 21.765], [1.209, 7.153, 15.1], [5.643, 0.939, 15.738]]}, "run_times": ["melt and quench of 2 cells with the learned potential PET-MAD, 64 runs (183 atoms): 2,870 to 6,989 s each on 4 vCPUs (AMD EPYC, Intel Xeon).", "r²SCAN relaxation, 127 runs (183 atoms): 169 to 1,057 s each on 16 vCPUs (AMD EPYC, Intel Xeon).", "HSE06 single point, 3 runs (183 atoms): 567 to 1,254 s each on 16 vCPUs (AMD EPYC, Intel Xeon)."]}